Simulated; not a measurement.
{"formula": "Li4SBr2", "space_group": "P4_122", "property": "electric field gradients and quadrupole couplings", "method": {"name": "r²SCAN", "program": "dft", "known_error": "In our tests on 74 crystals, 83 quadrupole couplings of various elements lay typically 10% from the measured ones, and within 25% four times in five, though small ones can be far off."}, "notes": ["The gradients are for atoms at rest. Vzz is the tensor's principal value of largest size. A coupling is the size of eQVzz/h, for the isotope's tabulated quadrupole moment Q (Stone, IAEA, INDC(NDS)-0833, 2021). A site's number counts its element's sites in the structure's order.", "The remaining notes are on the crystal's structure and ground state.", "The gap in r²SCAN is typically 20 to 30% too narrow, by our tests."], "caution": "Some of these results are doubtful; see the notes after them.", "structure": {"cell": {"a": 7.573, "c": 10.623}, "sites": [["Li", "8d", 0.0331, 0.2228, 0.2791], ["Li", "8d", 0.2246, 0.4617, 0.4961], ["S", "4a", 0, 0.7486, 0], ["Br", "4b", 0.5, 0.743, 0], ["Br", "4c", 0.7535, 0.7535, 0.375]], "relaxed_in": "r²SCAN", "starting_structure": "a calculated one from the Alexandria database"}, "values": {"sites": {"Li1": {"Vzz_1e21_V_per_m2": 0.163, "asymmetry": 0.79, "isotope": "7Li", "quadrupole_coupling_size_MHz": 0.157, "highest_NQR_line_MHz": 0.086}, "Li2": {"Vzz_1e21_V_per_m2": -0.17, "asymmetry": 0.4, "isotope": "7Li", "quadrupole_coupling_size_MHz": 0.164, "highest_NQR_line_MHz": 0.084}, "S": {"Vzz_1e21_V_per_m2": -1.89, "asymmetry": 0.26, "isotope": "33S", "quadrupole_coupling_size_MHz": 3.17, "highest_NQR_line_MHz": 1.6}, "Br1": {"Vzz_1e21_V_per_m2": 2.06, "asymmetry": 0.94, "Vzz_axis": "at 64° to its shortest bond (to Li)", "isotope": "79Br", "quadrupole_coupling_size_MHz": 15.4, "highest_NQR_line_MHz": 8.75}, "Br2": {"Vzz_1e21_V_per_m2": -1.36, "asymmetry": 0.85, "Vzz_axis": "at 85° to its shortest bond (to Li)", "isotope": "79Br", "quadrupole_coupling_size_MHz": 10.2, "highest_NQR_line_MHz": 5.66}}}, "ground_state": {"method": "r²SCAN", "program": "dft", "energy_above_hull_meV_per_atom": 57, "magnetic_order": "none"}, "notes_on_the_results": {"notes": ["By Löwdin's projections, Br1's p orbital along the axis of Vzz holds 1.91 electrons, and the two across it 1.91 each on average; Br2's p orbital along the axis of Vzz holds 1.91 electrons, and the two across it 1.91 each on average. These counts move charge from anions to cations, so they compare only between sites with like neighbours, and to about 0.03 electron. In our tests an imbalance of under 0.2 electron followed the gradient poorly.", "Where the asymmetry is near 1, Vzz's sign and axis say little."]}, "run_times": {"this_property": ["r²SCAN single point with electric field gradients (28 atoms, 64 k-points): 40 s on 4 vCPUs (Intel Xeon).", "r²SCAN single point (28 atoms, 64 k-points): 56 s on 4 vCPUs (Intel Xeon).", "Together these used 6.4 vCPU-minutes."]}}